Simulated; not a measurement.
{"formula": "YbCu4Cd", "space_group": "F-43m", "property": "relaxed structure and formation energy", "method": {"name": "r²SCAN", "program": "our DFT code", "known_error": "On alloys and other crystals with few anions or none in our tests, it missed measured formation enthalpies by 0.05 eV per atom and volumes by 1.5% on average."}, "notes": ["A learned potential took the relaxation's first steps, and DFT finished it. No distortion of lower symmetry was looked for, except any that an order of spins or orbitals brings, so the crystal may be unstable against one.", "The values with spin–orbit coupling rest on a further run, with no atom moved. All the others leave it out. In our tests on six compounds, our DFT code and VASP differed by 0.01 eV per atom on average in the coupling's effect on the formation energy.", "The hull is built from a list of measured and predicted phases of these elements, in the same method. Most of those were relaxed by a learned potential and then loosely by DFT, which in a few left the potential's cell as it was.", "In our tests the cohesive energies of 22 transition metals missed by 0.4 eV per atom on average, and a compound carries its elements' errors in proportion.", "The states at the Fermi level are averaged over about 0.1 eV.", "The formation energy is relative to fcc Yb, fcc Cu and hcp Cd.", "Our list of phases has no other structure of this formula, so none was compared.", "r²SCAN binds trivalent Yb too weakly, by about 0.6 eV for each Yb atom beyond its usual error, and divalent YbCl₂ by 0.4, in our tests against measurement. It also puts Yb's filled 4f levels too high, which narrows the gap of a compound of divalent Yb or closes it."], "caution": "Some of these results are doubtful; see the notes after them.", "structure": {"cell": {"a": 7.13}, "sites": [["Yb", "4a", 0, 0, 0], ["Cu", "16e", 0.6242, 0.6242, 0.6242], ["Cd", "4c", 0.25, 0.25, 0.25]], "relaxed_in": "r²SCAN", "before_relaxation": {"source": "a measured one from the Crystallography Open Database", "space_group": "F-43m", "cell": {"a": 7.131}, "sites": [["Yb", "4a", 0, 0, 0], ["Cu", "16e", 0.6241, 0.6241, 0.6241], ["Cd", "4c", 0.25, 0.25, 0.25]]}}, "values": {"formation_energy_eV_per_atom": -0.209, "energy_above_hull_meV_per_atom": 0, "cohesive_energy_eV_per_atom": 3.32, "band_gap_eV": 0.0, "states_at_fermi_level_per_eV_per_atom": 0.72, "unenhanced_sommerfeld_coefficient_mJ_per_K2_per_mol_of_atoms": 1.7, "density_g_per_cm3": 9.89, "volume_Å3_per_atom": 15.1, "magnetic_order": "none", "formation_energy_with_spin_orbit_eV_per_atom": -0.223, "band_gap_with_spin_orbit_eV": 0.0, "states_at_fermi_level_with_spin_orbit_per_eV_per_atom": 0.89, "dimensions_of_bonding": 3, "is_polar": false, "nearest_neighbours_Å": {"Cu–Cu": 2.51, "Cu–Cd": 2.95, "Yb–Cu": 2.96}, "neighbours": {"Yb": "12 Cu at 2.96 Å and 4 Cd at 3.09 Å", "Cu": "6 Cu (3 at 2.51 and 3 at 2.54 Å), 3 Cd at 2.95 Å and 3 Yb at 2.96 Å [icosahedron]", "Cd": "12 Cu at 2.95 Å and 4 Yb at 3.09 Å"}, "lowest_mixture_of_other_formulas": [{"formula": "YbCu5", "space_group": "P6/mmm", "share_of_atoms": 0.8, "formation_energy_eV_per_atom": -0.168, "structure_is_from": "the Materials Project"}, {"formula": "YbCd6", "space_group": "I23", "share_of_atoms": 0.175, "formation_energy_eV_per_atom": -0.228, "structure_is_from": "the Materials Project"}, {"formula": "YbCd2", "space_group": "P6/mmm", "share_of_atoms": 0.025, "formation_energy_eV_per_atom": -0.365, "structure_is_by_analogy": true}], "energy_above_that_mixture_meV_per_atom": -25}, "measured": ["Measured at an unlisted temperature: a = 7.131 Å (Zeitschrift für Naturforschung B 60, 495, 2005; COD 7222719). The relaxed volume is the same. In the measured cell, the relaxed fractional coordinates put every atom within 0.01 Å of its measured place.", "Measurements find no magnetic order (quoted by Lee et al., CAP Congress, 2017).", "Measured: volume 15.11 Å³/atom (diffraction)."], "notes_on_the_results": {"notes": ["The relaxed crystal is itself among the listed phases, one from the Materials Project, and the Materials Project or the COD lists a sample in its space group.", "No lower state came from starting with parallel or opposed spins.", "Spin–orbit coupling's change in the states at the Fermi level is so large that it may come from a sharp peak in the density of states, and is then unreliable."]}, "run_times": {"relaxation_and_ground_state": ["Our DFT code, r²SCAN single point, 10 runs: from 8 s (6 atoms, 7×7×7 k-mesh, light settings) to 2.2 min (12 atoms, 216 k-points, spin-polarised, light settings) on 4 vCPUs (AMD EPYC), summing to 7.0 min.", "Our DFT code, r²SCAN relaxation (6 atoms, 432 k-points, 5 steps): 38 s on 4 vCPUs (AMD EPYC).", "Our DFT code, r²SCAN single point with band energies (6 atoms, 8×8×8 k-mesh, bands at 96 k-points): 20 s on 4 vCPUs (AMD EPYC).", "Our DFT code, r²SCAN single point with density of states (6 atoms, 6×6×6 k-mesh, 12×12×12 k-mesh for the density of states): 15 s on 4 vCPUs (AMD EPYC).", "Our DFT code, r²SCAN+SOC single point with density of states (6 atoms, 6×6×6 k-mesh, 12×12×12 k-mesh for the density of states): 30 s on 16 vCPUs (AMD EPYC).", "Together these used 41 vCPU-minutes."]}}